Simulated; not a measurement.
{"formula": "V3Mo2Au", "space_group": "P4/mmm", "property": "relaxed structure and formation energy", "method": {"name": "r²SCAN", "program": "our DFT code", "known_error": "On magnetic metals in our tests, it missed measured formation enthalpies by 0.08 eV per atom and volumes by 2% on average. Its competing phases and elements may have used any of our builds. Put on one zero, their energies agreed within 0.13 meV per atom in nine of ten, but about one magnetic run in fifty ended in another state."}, "notes": ["A learned potential took the relaxation's first steps, and DFT finished it. No distortion of lower symmetry was looked for, except any that an order of spins or orbitals brings, so the crystal may be unstable against one.", "The values with spin–orbit coupling rest on a further run, with no atom moved and the spins started along c. All the others leave it out. In our tests on six compounds, our DFT code and VASP differed by 0.01 eV per atom on average in the coupling's effect on the formation energy.", "The hull is built from a list of measured and predicted phases of these elements, in the same method. Most of those were relaxed by a learned potential and then loosely by DFT, which in a few left the potential's cell as it was.", "In our tests the cohesive energies of 22 transition metals missed by 0.4 eV per atom on average, and a compound carries its elements' errors in proportion.", "The states at the Fermi level are averaged over about 0.1 eV.", "A label such as V1 counts that element's sites, in the structure's order.", "The formation energy is relative to bcc V, bcc Mo and fcc Au.", "Our list of phases has no other structure of this formula, so none was compared.", "r²SCAN can give a metal moments that are too large, or that the real one lacks, and can choose the wrong order."], "structure": {"cell": {"a": 3.112, "c": 9.202}, "sites": [["V", "1a", 0, 0, 0], ["V", "2g", 0, 0, 0.3162], ["Mo", "2h", 0.5, 0.5, 0.1656], ["Au", "1d", 0.5, 0.5, 0.5]], "relaxed_in": "r²SCAN", "before_relaxation": {"source": "a calculated one from the Alexandria database", "space_group": "P4/mmm", "cell": {"a": 3.132, "c": 9.198}, "sites": [["V", "1a", 0, 0, 0], ["V", "2g", 0, 0, 0.3152], ["Mo", "2h", 0.5, 0.5, 0.1674], ["Au", "1d", 0.5, 0.5, 0.5]]}}, "values": {"formation_energy_eV_per_atom": -0.09, "energy_above_hull_meV_per_atom": 47, "cohesive_energy_eV_per_atom": 4.87, "band_gap_eV": 0.0, "states_at_fermi_level_per_eV_per_atom": 0.62, "unenhanced_sommerfeld_coefficient_mJ_per_K2_per_mol_of_atoms": 1.46, "density_g_per_cm3": 10.09, "volume_Å3_per_atom": 14.86, "magnetic_order": "antiferromagnetic", "kind_of_order_is_decided_in_this_method": true, "net_moment_μB_per_formula_unit": 0.0, "formation_energy_with_spin_orbit_eV_per_atom": -0.102, "band_gap_with_spin_orbit_eV": 0.0, "states_at_fermi_level_with_spin_orbit_per_eV_per_atom": 0.65, "dimensions_of_bonding": 3, "is_polar": false, "nearest_neighbours_Å": {"V–Mo": 2.6, "V–Au": 2.78}, "neighbours": {"V1": "8 Mo at 2.68 Å and 6 V (2 at 2.91 and 4 at 3.11 Å)", "V2": "4 Mo at 2.60 Å, 4 Au at 2.78 Å and 5 V (1 at 2.91 and 4 at 3.11 Å)", "Mo": "8 V (4 at 2.60 and 4 at 2.68 Å), 5 Mo (1 at 3.05 and 4 at 3.11 Å) and 1 Au at 3.08 Å", "Au": "8 V at 2.78 Å, 2 Mo at 3.08 Å and 4 Au at 3.11 Å"}, "lowest_mixture_of_other_formulas": [{"formula": "V4Mo5", "space_group": "C2/m", "share_of_atoms": 0.6, "formation_energy_eV_per_atom": -0.135, "structure_is_from": "OQMD"}, {"formula": "V3Au", "space_group": "Pm-3n", "share_of_atoms": 0.24, "formation_energy_eV_per_atom": -0.121, "structure_is_from": "the Materials Project"}, {"formula": "VAu2", "space_group": "Immm", "share_of_atoms": 0.16, "formation_energy_eV_per_atom": -0.168, "structure_is_from": "the Materials Project"}], "energy_above_that_mixture_meV_per_atom": 47}, "run_times": {"relaxation_and_ground_state": ["The learned potential PET-OMat, first guess at the structure, which DFT may not use (6 atoms): 11 s on 4 vCPUs (AMD EPYC).", "Our DFT code, r²SCAN single point, 17 runs: from 5 s (6 atoms, 486 k-points, light settings) to 25 s (12 atoms, 324 k-points, spin-polarised, light settings) on 4 vCPUs (AMD EPYC), summing to 3.4 min.", "Our DFT code, r²SCAN single point, 4 runs (spin-polarised): from 14 s (12 atoms, 484 k-points) to 1.8 min (24 atoms, 192 k-points, light settings) on 16 vCPUs, summing to 2.6 min.", "Our DFT code, r²SCAN relaxation, 5 runs (spin-polarised): from 10 s (6 atoms, 432 k-points, 6 steps) to 25 s (12 atoms, 484 k-points, 5 steps) on 16 vCPUs, summing to 83 s.", "Our DFT code, r²SCAN single point, 3 runs (12 atoms, spin-polarised, light settings): from 33 s (300 k-points) to 2.3 min (400 k-points) on 16 vCPUs (AMD EPYC), summing to 3.4 min.", "Our DFT code, r²SCAN single point with band energies (12 atoms, 484 k-points, bands at 151 k-points, spin-polarised): 26 s on 16 vCPUs (AMD EPYC).", "Our DFT code, r²SCAN single point with density of states (12 atoms, 98 k-points, 784-point k-mesh for the density of states, spin-polarised): 11 s on 16 vCPUs (Intel Xeon).", "Our DFT code, r²SCAN+SOC single point with density of states (12 atoms, 98 k-points, 784-point k-mesh for the density of states): 38 s on 16 vCPUs (AMD EPYC).", "Together these used 2.6 vCPU-hours."]}}